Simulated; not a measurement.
{"material": "amorphous Ta₀.₉Sm₀.₁O₂.₄ on GaN", "family": "amorphous insulators on GaN and silicon carbide", "design": {"channel": "GaN", "host": "Ta", "guest": "Sm", "share": 0.1, "nitrogen": 0}, "what": "one cell of amorphous Ta₀.₉Sm₀.₁O₂.₄", "formula": "Sm3Ta27O72", "method": "Quenched from the melt with the learned potential PET-MAD, which also gave the vibrations, and relaxed with its cell in r²SCAN (our DFT code). The gap with vibrations is from one snapshot, so its difference from the gap at rest is noisy. A gap is at Γ. It passes over one filled level for every 20 anions, and up to as many empty ones that are spread over fewer than ten atoms. The optical permittivity is from r²SCAN in VASP.", "check_against_measurements": {"summary": "Barriers for holes were compared with 18 photoemission values from three groups, mostly of simple oxides on GaN. A change of insulator within one group's values was 0.63 eV off, against 1.03 eV for predicting no change, but among the metal oxides alone it was hardly better than predicting no change. Barriers for electrons failed the same check (1.6 eV off, no better than no change), and oxynitrides, the interface's own dipole and the other properties are unchecked.", "properties": {"barrier for holes": {"bar": "missed, with an error in a change of 0.63 eV, where 0.5 was allowed and predicting no change gives 1.03", "least_change_taken_as_resolved": "0.65 eV"}}, "failed": {"barrier for electrons": "an error in a change of 1.63 eV, against a bar of 0.50 and 1.60 for predicting no change"}}, "known_limit": "Against 12 measured cases on GaN and SiC, ten of this method's conduction edges were within about 0.8 eV, as often high as low. MgO's was about 3 eV too low, and that of an oxide of Al and Ti 1.5 eV too high. So a change in the barrier for electrons between insulators was no better than predicting none. Where our DFT code holds a lanthanide's 4f shell in the core, it uses pslibrary's PAW files with an added f projector. That projector was set by agreement with VASP, so a repeat in VASP isn't wholly independent.", "caveats": ["The learned potential treated Sm as Y. DFT has Sm with its 4f shell in the core, so the edges leave out any 4f levels.", "By our own rule, a cell is partly crystallised if its cations' strongest Bragg peak is over half a perfect crystal's. Glassy ones have 0.15 to 0.4 of it, and some lie between.", "The hybrid's gaps of these glasses can miss those of real films by about 2 eV either way. Silica's is 9.9 eV against a measured 8.9 (Afanas'ev and Stesmans, 2000), and MgO's barriers on GaN are 2.3 eV for holes and 0.1 for electrons, against a measured 1.2 and 2.8 (Supardan and colleagues, 2019)."], "quench_ps": 13.8, "partly_crystallised": false, "density_g_cm3": 6.919, "optical_permittivity_zz": 3.851, "gap_ev": {"r2scan": 4.058, "hse06": 5.122, "dielectric_dependent_pbe0": 5.978, "dielectric_dependent_pbe0_with_vibrations": 5.534}, "cations": {"Sm": {"anions_around": 7.0, "median_bond_angstrom": 2.375}, "Ta": {"anions_around": 5.63, "median_bond_angstrom": 1.962}}, "largest_force_left_ev_angstrom": 0.063, "structure_from_learned_potential": {"lattice_angstrom": [[11.577, 0.0, 0.0], [0.0, 11.577, 0.0], [0.0, 0.0, 11.577]], "sites_fractional": [["Sm", 0.0922, 0.2288, 0.9974], ["O", 0.2655, 0.6323, 0.0206], ["Ta", 0.8285, 0.7912, 0.7822], ["O", 0.9309, 0.153, 0.6539], ["Ta", 0.0889, 0.7962, 0.9146], ["O", 0.2166, 0.2283, 0.3658], ["O", 0.5594, 0.9973, 0.4172], ["Ta", 0.8759, 0.6486, 0.0804], ["O", 0.8488, 0.7208, 0.9302], ["O", 0.9078, 0.5676, 0.2319], ["O", 0.4357, 0.1871, 0.4256], ["Ta", 0.227, 0.3723, 0.2708], ["O", 0.6338, 0.2364, 0.318], ["O", 0.6393, 0.825, 0.2775], ["O", 0.6728, 0.7371, 0.7455], ["Ta", 0.3497, 0.3779, 0.8491], ["Ta", 0.3072, 0.9512, 0.9693], ["Ta", 0.6908, 0.0213, 0.731], ["Sm", 0.301, 0.6392, 0.465], ["Ta", 0.7767, 0.9017, 0.2569], ["O", 0.9298, 0.1432, 0.4113], ["O", 0.3488, 0.9946, 0.823], ["O", 0.2645, 0.4816, 0.3757], ["O", 0.8363, 0.2868, 0.2219], ["O", 0.2217, 0.3585, 0.7418], ["O", 0.3067, 0.0186, 0.4986], ["O", 0.4173, 0.7499, 0.3529], ["O", 0.3444, 0.071, 0.0692], ["O", 0.6389, 0.3637, 0.1325], ["Ta", 0.3029, 0.2086, 0.5266], ["O", 0.6302, 0.7371, 0.5038], ["O", 0.5122, 0.6072, 0.947], ["Ta", 0.7107, 0.2051, 0.1473], ["Ta", 0.1511, 0.5191, 0.7406], ["O", 0.05, 0.3401, 0.2948], ["O", 0.9573, 0.5166, 0.0217], ["O", 0.4479, 0.8327, 0.5668], ["Ta", 0.5496, 0.6978, 0.6477], ["Ta", 0.3774, 0.6919, 0.9103], ["O", 0.6937, 0.1699, 0.7943], ["Ta", 0.781, 0.2974, 0.8515], ["O", 0.4441, 0.3907, 0.9994], ["O", 0.5952, 0.2922, 0.5551], ["Ta", 0.8818, 0.0413, 0.5365], ["O", 0.7898, 0.3645, 0.7096], ["O", 0.02, 0.4239, 0.6957], ["O", 0.8125, 0.927, 0.6533], ["O", 0.4056, 0.8278, 0.0078], ["O", 0.5039, 0.4659, 0.4261], ["Ta", 0.1647, 0.9235, 0.4927], ["O", 0.164, 0.412, 0.946], ["O", 0.3111, 0.5446, 0.8218], ["O", 0.1198, 0.1604, 0.8249], ["O", 0.5429, 0.979, 0.6982], ["O", 0.0908, 0.6264, 0.8531], ["Ta", 0.5901, 0.1591, 0.4504], ["O", 0.3281, 0.2324, 0.9218], ["O", 0.4298, 0.5865, 0.601], ["O", 0.1791, 0.5969, 0.6116], ["Ta", 0.1244, 0.546, 0.0287], ["Ta", 0.0596, 0.1616, 0.3118], ["O", 0.476, 0.3773, 0.752], ["O", 0.6353, 0.5393, 0.631], ["O", 0.527, 0.5396, 0.1852], ["O", 0.3758, 0.137, 0.6552], ["O", 0.7188, 0.4555, 0.3248], ["O", 0.4048, 0.3366, 0.2293], ["O", 0.7365, 0.9319, 0.8536], ["Ta", 0.052, 0.2487, 0.7141], ["O", 0.015, 0.9499, 0.553], ["Ta", 0.5983, 0.4965, 0.0323], ["Sm", 0.8387, 0.5118, 0.618], ["O", 0.1446, 0.9344, 0.9959], ["Ta", 0.5123, 0.4284, 0.592], ["O", 0.9444, 0.2827, 0.8687], ["Ta", 0.8842, 0.4263, 0.305], ["O", 0.0464, 0.7136, 0.0539], ["O", 0.7224, 0.5947, 0.076], ["O", 0.2285, 0.8928, 0.6494], ["Ta", 0.3728, 0.9686, 0.6569], ["O", 0.8336, 0.9336, 0.4012], ["O", 0.9073, 0.4467, 0.4594], ["Ta", 0.5352, 0.8323, 0.412], ["O", 0.0314, 0.1367, 0.1595], ["O", 0.6908, 0.4185, 0.9187], ["O", 0.1438, 0.2071, 0.5829], ["O", 0.1807, 0.7816, 0.4322], ["O", 0.2418, 0.7955, 0.8605], ["O", 0.3572, 0.3547, 0.5583], ["O", 0.5436, 0.1748, 0.1043], ["Ta", 0.3953, 0.2379, 0.0803], ["O", 0.8877, 0.6785, 0.6865], ["O", 0.1235, 0.0187, 0.3585], ["Ta", 0.5633, 0.4206, 0.284], ["O", 0.7171, 0.0953, 0.557], ["O", 0.9862, 0.8619, 0.8141], ["O", 0.7446, 0.0444, 0.1905], ["O", 0.8616, 0.7985, 0.1686], ["O", 0.1588, 0.4901, 0.1736], ["O", 0.7735, 0.2061, 0.0047], ["O", 0.4442, 0.7454, 0.7695], ["O", 0.2321, 0.2677, 0.1275]]}, "structure_after_r2scan": {"lattice_angstrom": [[11.827, 0.175, -0.203], [0.175, 11.177, -0.105], [-0.203, -0.105, 11.787]], "sites_fractional": [["Sm", 0.1145, 0.1985, 0.9856], ["O", 0.2515, 0.6425, 0.0199], ["Ta", 0.8189, 0.8044, 0.7879], ["O", 0.9346, 0.1589, 0.645], ["Ta", 0.0919, 0.8153, 0.9211], ["O", 0.2095, 0.224, 0.3542], ["O", 0.5752, 0.9813, 0.4118], ["Ta", 0.865, 0.6571, 0.0754], ["O", 0.8257, 0.7395, 0.9372], ["O", 0.8922, 0.5575, 0.219], ["O", 0.4348, 0.1806, 0.4361], ["Ta", 0.1891, 0.3715, 0.2521], ["O", 0.6308, 0.2273, 0.3245], ["O", 0.6456, 0.7933, 0.2893], ["O", 0.6802, 0.7216, 0.7422], ["Ta", 0.3438, 0.367, 0.8497], ["Ta", 0.3206, 0.9572, 0.9557], ["Ta", 0.691, 0.046, 0.7102], ["Sm", 0.3019, 0.6121, 0.4592], ["Ta", 0.7694, 0.8894, 0.2709], ["O", 0.9296, 0.1318, 0.4102], ["O", 0.3855, 0.9915, 0.8181], ["O", 0.2792, 0.4694, 0.3316], ["O", 0.8351, 0.2756, 0.2402], ["O", 0.2184, 0.356, 0.7391], ["O", 0.3063, 0.0182, 0.4936], ["O", 0.4206, 0.7424, 0.3727], ["O", 0.3553, 0.0683, 0.0724], ["O", 0.6482, 0.3618, 0.1437], ["Ta", 0.2914, 0.2109, 0.5127], ["O", 0.6336, 0.7049, 0.5143], ["O", 0.5, 0.6011, 0.9621], ["Ta", 0.7203, 0.2003, 0.1465], ["Ta", 0.1472, 0.523, 0.7377], ["O", 0.0354, 0.3433, 0.3063], ["O", 0.9486, 0.532, 0.0013], ["O", 0.4767, 0.8402, 0.5836], ["Ta", 0.5425, 0.6921, 0.6608], ["Ta", 0.3692, 0.6864, 0.9148], ["O", 0.7203, 0.1878, 0.7886], ["Ta", 0.8019, 0.3108, 0.8634], ["O", 0.4492, 0.3795, 0.9939], ["O", 0.5939, 0.285, 0.5618], ["Ta", 0.8913, 0.0356, 0.5351], ["O", 0.8059, 0.4038, 0.74], ["O", 0.0214, 0.4283, 0.6967], ["O", 0.8187, 0.9365, 0.6603], ["O", 0.406, 0.8284, 0.0107], ["O", 0.4982, 0.4616, 0.4315], ["Ta", 0.1709, 0.915, 0.4953], ["O", 0.1643, 0.4157, 0.9401], ["O", 0.3076, 0.5423, 0.8253], ["O", 0.1298, 0.1455, 0.7998], ["O", 0.5434, 0.0449, 0.6503], ["O", 0.0932, 0.6425, 0.849], ["Ta", 0.5886, 0.1488, 0.4518], ["O", 0.3153, 0.2232, 0.9243], ["O", 0.4227, 0.5853, 0.6084], ["O", 0.1776, 0.591, 0.6083], ["Ta", 0.1137, 0.5533, 0.0152], ["Ta", 0.0556, 0.1546, 0.3156], ["O", 0.4602, 0.3592, 0.7488], ["O", 0.6157, 0.5218, 0.6491], ["O", 0.5244, 0.5347, 0.1922], ["O", 0.342, 0.1507, 0.6577], ["O", 0.7114, 0.455, 0.3404], ["O", 0.4405, 0.3084, 0.2232], ["O", 0.7005, 0.9395, 0.8277], ["Ta", 0.058, 0.2497, 0.7039], ["O", 0.0254, 0.9409, 0.5571], ["Ta", 0.6001, 0.4964, 0.0449], ["Sm", 0.8089, 0.5421, 0.611], ["O", 0.156, 0.9681, 0.9825], ["Ta", 0.4988, 0.4161, 0.5973], ["O", 0.9614, 0.2754, 0.8705], ["Ta", 0.8698, 0.4305, 0.3137], ["O", 0.0369, 0.7336, 0.0459], ["O", 0.7138, 0.6076, 0.0794], ["O", 0.2495, 0.8878, 0.6446], ["Ta", 0.3802, 0.9829, 0.6535], ["O", 0.8351, 0.9164, 0.4117], ["O", 0.9039, 0.4695, 0.4624], ["Ta", 0.549, 0.8107, 0.4203], ["O", 0.0446, 0.1373, 0.1632], ["O", 0.6935, 0.4177, 0.9366], ["O", 0.1347, 0.2171, 0.5642], ["O", 0.1835, 0.7701, 0.4303], ["O", 0.2453, 0.8109, 0.8628], ["O", 0.3405, 0.3652, 0.546], ["O", 0.5622, 0.1659, 0.0809], ["Ta", 0.4156, 0.2326, 0.0806], ["O", 0.8929, 0.6946, 0.6966], ["O", 0.122, 0.0082, 0.362], ["Ta", 0.5591, 0.412, 0.2927], ["O", 0.7307, 0.0987, 0.5459], ["O", 0.9725, 0.8773, 0.8392], ["O", 0.7401, 0.0346, 0.2001], ["O", 0.8626, 0.7992, 0.1785], ["O", 0.1205, 0.4976, 0.1628], ["O", 0.792, 0.2084, 0.0139], ["O", 0.4486, 0.7366, 0.7841], ["O", 0.2436, 0.2836, 0.1259]]}, "run_times": ["r²SCAN and HSE06 on the channel's crystal in our DFT code (4 atoms): 11 s on 16 vCPUs (Intel Xeon).", "melt, quench and vibrations of the glass with PET-MAD, 6 runs (102 atoms): 1,715 to 2,418 s each on 4 vCPUs (AMD EPYC).", "r²SCAN relaxation of the glass in our DFT code, 6 runs (102 atoms): 250 to 516 s each on 16 vCPUs (AMD EPYC, Intel Xeon).", "levels of the glass in our DFT code, once with HSE06 and twice with dielectric-dependent PBE0, 6 runs (102 atoms): 305 to 469 s each on 16 vCPUs (AMD EPYC, Intel Xeon).", "melt and quench of the insulator on the channel with PET-MAD, 10 runs (279 atoms): 1,454 to 2,737 s each on 16 vCPUs (AMD EPYC).", "r²SCAN relaxation of the stack in our DFT code, 10 runs (369 atoms): 457 to 1,137 s each on 16 vCPUs (Intel Xeon)."]}